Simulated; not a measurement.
{"formula": "Mo2Pd6Pt", "space_group": "C2/m", "property": "electric field gradients and quadrupole couplings", "method": {"name": "r²SCAN", "program": "our DFT code", "known_error": "These runs use's own PAW data, which differ from the ground state's."}, "notes": ["The gradients are for atoms at rest. Vzz is the tensor's principal value of largest size. A coupling is the size of eQVzz/h, for the isotope's tabulated quadrupole moment Q (Stone, IAEA, INDC(NDS)-0833, 2021). A site's number counts its element's sites in the structure's order.", "Spin–orbit coupling is left out, which can move the gradients at and beside Pt. In our tests it moved some heavy elements' by next to nothing, and Bi's in Bi₂Se₃ by over half.", "We haven't compared a gradient at Pt with measurement, so the known error doesn't cover it."], "caution": "Some of these results are doubtful; see the notes after them.", "values": {"sites": {"Mo": {"Vzz_1e21_V_per_m2": -3.77, "asymmetry": 0.7, "isotope": "95Mo", "quadrupole_coupling_size_MHz": 2.01, "highest_NQR_line_MHz": 0.558}, "Pd1": {"Vzz_1e21_V_per_m2": 6.1, "asymmetry": 0.27, "isotope": "105Pd", "quadrupole_coupling_size_MHz": 97.3, "highest_NQR_line_MHz": 28.8}, "Pd2": {"Vzz_1e21_V_per_m2": -3.59, "asymmetry": 0.66, "isotope": "105Pd", "quadrupole_coupling_size_MHz": 57.2, "highest_NQR_line_MHz": 16.0}, "Pd3": {"Vzz_1e21_V_per_m2": 2.88, "asymmetry": 0.63, "isotope": "105Pd", "quadrupole_coupling_size_MHz": 46.0, "highest_NQR_line_MHz": 12.9}, "Pt": {"Vzz_1e21_V_per_m2": -13.4, "asymmetry": 0.37, "Vzz_axis": "along a"}}}, "structure": {"cell": {"a": 11.716, "b": 3.93, "c": 6.162, "beta": 108.53}, "sites": [["Mo", "4i", 0.447, 0, 0.6561], ["Pd", "4i", 0.1075, 0, 0.6649], ["Pd", "4i", 0.2197, 0, 0.337], ["Pd", "4i", 0.3372, 0, 0.0042], ["Pt", "2a", 0, 0, 0]], "relaxed_in": "r²SCAN", "starting_structure": "a calculated one from the Alexandria database"}, "ground_state": {"method": "r²SCAN", "program": "our DFT code", "energy_above_hull_meV_per_atom": 50, "magnetic_order": "none"}, "notes_on_the_results": {"notes": ["By Löwdin's projections in our DFT code, Pt's d orbitals hold 8.95 electrons, and dxy + dx²−y² − (dxz + dyz)/2 − dz² is −0.11, with z along the axis of Vzz. These counts move charge from anions to cations, so they compare only between sites with like neighbours, and to about 0.03 electron. A positive imbalance makes Vzz more positive, but uneven p orbitals, which aren't counted, often outweigh it.", "The gradient at Pd1, Pd2, Pd3 and Pt is what is left of large parts that cancel. In our repeats of gradients over 0.3 × 10²¹ V/m² that passed our other checks, our DFT code's and VASP's sizes differed by over a quarter at 3 of 36 sites of Pd.", "At Mo, Pd1, Pd2 and Pd3, a coarser mesh of k-points may change the gradient by up to a quarter, or by 0.04 × 10²¹ V/m² where it is small."]}, "run_times": {"this_property": ["Our DFT code, r²SCAN single point with electric field gradients (9 atoms, 3,159 k-points): 34 s on 16 vCPUs (Intel Xeon).", "Our DFT code, r²SCAN single point with electric field gradients on a coarser k-mesh as a check (9 atoms, 1,617 k-points): 57 s on 16 vCPUs (Intel Xeon).", "Our DFT code, r²SCAN single point (9 atoms, 720 k-points): 22 s on 16 vCPUs (AMD EPYC).", "Together these used 30 vCPU-minutes."]}}